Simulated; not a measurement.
{"formula": "BaAgScTe3", "space_group": "Cmcm", "property": "phonon spectrum", "method": {"name": "harmonic phonons by finite displacements in r²SCAN+rVV10", "program": "The DFT code for the forces and phonopy 4.13 for the interpolation, with our own scripts for the force constants and sums", "known_error": "In our tests of r²SCAN on insulators without moments, the highest optical frequency at Γ, without any longitudinal shift, was typically 1.3% from the measured one (91 crystals) and the entropy at 298 K 1.2% (62), with nine in ten within about 6 and 4%, but one soft polar mode was 30% too low."}, "notes": ["The force constants are from frozen waves at 6 distinct wavevectors, on a superlattice that is at least 8 Å across.", "The LO–TO splitting is from Born charges and ε∞ found by perturbation theory with r²SCAN.", "The optical frequencies at Γ are without the shift of the longitudinal modes.", "On a superlattice under 10 Å across the displacements may be off by 5% or more, since it has few of the long waves on which they rest.", "The sums over the modes are given whether or not the crystal survives to each temperature, and leave out anharmonicity and thermal expansion.", "An instability between the calculated wavevectors could be missed, as could a weak one to a uniform strain.", "The Debye temperature is that of a Debye spectrum with the same mean frequency, and can lie far from the usual one, which rests on the sound waves.", "The dispersion's lines are in the reciprocal axes of the conventional cell, and run from Γ up to the wave that doubles the primitive cell. A point with * is interpolated, which is least sure for the lowest branches, and can make a real mode imaginary. At ζ = 0 the longitudinal modes have their shift for that direction. On a superlattice under 10 Å across, a low mode with * can be off by half or more, as one was in our test of HfVGe.", "Wavevectors q are in the reciprocal axes of the conventional cell. After ≡ comes the shortest equivalent one.", "The values leave out spin–orbit coupling.", "The remaining notes are on the crystal's structure and ground state.", "r²SCAN+rVV10 puts Cu's and Ag's filled d levels too high, so such a compound's gap is typically 0.6 to 1.1 eV too narrow, and can close.", "With spin–orbit coupling a gap in r²SCAN+rVV10 is usually too narrow, so it needn't be nearer the real one than the gap without."], "caution": "The crystal's structure or ground state is in some doubt; see the notes after the results.", "values": {"has_imaginary_modes": false, "highest_frequency_cm-1": 220, "optical_frequencies_at_gamma_cm-1": [38, 42, 43, 49, 49, 56, 57, 65, 70, 72, 76, 83, 84, 84, 87, 95, 96, 113, 122, 124, 125, 128, 129, 131, 133, 140, 145, 146, 147, 149, 188, 193, 205], "highest_longitudinal_frequency_at_gamma_cm-1": 220, "frequencies_at_zone_boundary_cm-1": {"q = (0, 0, 1/2)": [24, 24, 27, 27, 44, 44, 47, 47, 56, 56, 73, 73, 77, 77, 83, 83, 85, 85, 93, 93, 111, 111, 125, 125, 131, 131, 138, 138, 146, 146, 149, 149, 188, 188, 200, 200], "q = (1, 0, 0) ≡ (0, 1, 0)": [26, 33, 39, 41, 42, 44, 47, 51, 55, 59, 65, 66, 66, 78, 80, 84, 84, 86, 90, 93, 114, 120, 125, 126, 130, 130, 133, 137, 141, 145, 147, 147, 148, 188, 202, 218], "q = (1/2, 1/2, 0)": [36, 43, 45, 48, 51, 56, 59, 61, 63, 74, 77, 80, 83, 85, 86, 87, 89, 90, 105, 107, 107, 118, 123, 131, 135, 136, 137, 139, 140, 142, 148, 153, 155, 178, 181, 188], "q = (1, 0, 1/2) ≡ (0, 1, 1/2)": [37, 37, 40, 40, 46, 46, 49, 49, 53, 53, 71, 71, 75, 75, 82, 82, 83, 83, 87, 87, 109, 109, 125, 125, 134, 134, 138, 138, 146, 146, 147, 147, 176, 176, 209, 209], "q = (1/2, 1/2, 1/2)": [40, 40, 50, 50, 52, 52, 59, 59, 75, 75, 81, 81, 83, 83, 85, 85, 88, 88, 104, 104, 109, 109, 133, 133, 135, 135, 140, 140, 146, 146, 154, 154, 160, 160, 185, 185]}, "dispersion_cm-1": {"(ζ, 0, 0)": {"ζ = 0": [0, 0, 0, 38, 42, 43, 49, 49, 55, 57, 65, 70, 72, 76, 83, 84, 85, 87, 95, 96, 113, 122, 124, 128, 129, 131, 133, 140, 143, 145, 147, 149, 188, 193, 195, 205], "ζ = 1/2*": [41, 43, 43, 47, 49, 56, 58, 62, 63, 72, 78, 81, 82, 85, 87, 88, 88, 90, 105, 105, 108, 118, 123, 131, 134, 135, 137, 140, 140, 142, 148, 153, 155, 178, 181, 188], "ζ = 1": [26, 33, 39, 41, 42, 44, 47, 51, 55, 59, 65, 66, 66, 78, 80, 84, 84, 86, 90, 93, 114, 120, 125, 126, 130, 130, 133, 137, 141, 145, 147, 147, 148, 188, 202, 218]}, "(0, ζ, 0)": {"ζ = 0": [0, 0, 0, 38, 42, 43, 49, 49, 55, 57, 65, 70, 73, 76, 83, 84, 85, 95, 96, 107, 113, 122, 124, 125, 129, 131, 131, 133, 140, 145, 146, 147, 149, 188, 193, 220], "ζ = 1/2*": [17, 25, 34, 35, 44, 44, 48, 49, 51, 58, 62, 66, 70, 81, 82, 83, 84, 93, 94, 99, 113, 121, 124, 125, 129, 129, 132, 137, 140, 145, 147, 147, 149, 188, 198, 219], "ζ = 1": [26, 33, 39, 41, 42, 44, 47, 51, 55, 59, 65, 66, 66, 78, 80, 84, 84, 86, 90, 93, 114, 120, 125, 126, 130, 130, 133, 137, 141, 145, 147, 147, 148, 188, 202, 218]}, "(0, 0, ζ)": {"ζ = 0": [0, 0, 0, 38, 42, 43, 49, 49, 55, 57, 65, 70, 72, 76, 84, 85, 87, 88, 95, 96, 113, 122, 124, 125, 128, 131, 133, 140, 145, 146, 147, 149, 185, 188, 198, 205], "ζ = 1/4*": [12, 14, 27, 35, 35, 42, 47, 53, 55, 63, 64, 68, 77, 78, 78, 85, 87, 89, 93, 95, 112, 116, 124, 125, 129, 133, 135, 139, 145, 146, 147, 149, 186, 188, 198, 203], "ζ = 1/2": [24, 24, 27, 27, 44, 44, 47, 47, 56, 56, 73, 73, 77, 77, 83, 83, 85, 85, 93, 93, 111, 111, 125, 125, 131, 131, 138, 138, 146, 146, 149, 149, 188, 188, 200, 200]}}, "density_of_states": {"bin_width_cm-1": 20, "percent_of_modes": [0, 5, 18, 14, 17, 7, 15, 14, 4, 5, 1]}, "mean_frequency_cm-1": 102, "mean_frequency_by_element_cm-1": {"Ag": 89, "Ba": 76, "Sc": 152, "Te": 99}, "debye_temperature_of_the_mean_frequency_K": 196, "widest_gap_cm-1": 0, "zero_point_energy_meV_per_atom": 19.0, "vibrational_free_energy_meV_per_atom": {"50 K": 17, "100 K": 10, "200 K": -20, "298 K": -62, "600 K": -235, "1000 K": -524}, "vibrational_entropy_J_per_K_mol_atoms": {"50 K": 8.6, "100 K": 20.5, "200 K": 36.0, "298 K": 45.6, "600 K": 62.9, "1000 K": 75.6}, "isochoric_heat_capacity_J_per_K_mol_atoms": {"50 K": 13.3, "100 K": 20.5, "200 K": 23.7, "298 K": 24.4, "600 K": 24.8, "1000 K": 24.9}, "isochoric_specific_heat_at_298_K_J_per_g_K": 0.217, "mean_on_site_force_constant_N_per_m": {"Ag": 64, "Ba": 53, "Sc": 65, "Te": 85}, "rms_displacement_along_one_axis_at_298_K_Å": {"Ag": 0.138, "Ba": 0.119, "Sc": 0.113, "Te": 0.107}, "rms_displacement_along_one_axis_at_0_K_Å": {"Ag": 0.048, "Ba": 0.043, "Sc": 0.053, "Te": 0.041}, "rms_displacement_by_axis_at_298_K_Å": {"Ag": {"a": 0.148, "b": 0.135, "c": 0.132}, "Ba": {"a": 0.1, "b": 0.122, "c": 0.131}, "Sc": {"a": 0.111, "b": 0.113, "c": 0.114}, "Te": {"a": 0.107, "b": 0.109, "c": 0.104}}}, "structure": {"cell": {"a": 4.415, "b": 14.772, "c": 11.149}, "sites": [["Ag", "4c", 0, 0.4648, 0.25], ["Ba", "4c", 0, 0.7575, 0.25], ["Sc", "4a", 0, 0, 0], ["Te", "4c", 0, 0.0768, 0.25], ["Te", "8f", 0, 0.3653, 0.0419]], "relaxed_in": "r²SCAN+rVV10", "starting_structure": "a calculated one, made by putting other elements into a structure from the Materials Project or the Crystallography Open Database and relaxing it with the learned potential PET-OMat"}, "ground_state": {"method": "r²SCAN+rVV10", "program": "dft", "energy_above_hull_meV_per_atom": 21, "magnetic_order": "none"}, "notes_on_the_results": {"notes": ["The zone's boundary is listed only where a wave doubles the cell. The softest mode there has 57% of its kinetic energy on Te, 21% on Ba and 16% on Ag, and moves the atoms mostly along b.", "The spectrum has no gap wider than 6 cm⁻¹.", "The remaining notes are on the crystal's structure and ground state.", "The crystal lies 21 meV per atom above another structure of this formula, one from OQMD in space group Pnma."]}, "run_times": {"this_property": ["r²SCAN+rVV10 single point, 57 runs: from 12 s (12 atoms, 192 k-points) to 4.0 min (24 atoms, 96 k-points) on 16 vCPUs, summing to 94 min.", "r²SCAN DFPT permittivity and Born charges with their ground state (12 atoms, 80 k-points, 240-point k-mesh for the density and further k-points of its own for the field's response): 4.1 min on 16 vCPUs (Intel Xeon).", "phonopy, phonon spectrum and thermal properties from given force constants (12 atoms): 3 s on 4 vCPUs (AMD EPYC).", "phonopy, phonon density of states from given force constants (12 atoms): 3 s on 4 vCPUs (AMD EPYC).", "phonopy, phonon dispersion from given force constants (12 atoms): 2 s on 4 vCPUs (AMD EPYC).", "Together these used 26 vCPU-hours."]}}